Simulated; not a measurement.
{"formula": "K3NpBr6", "space_group": "P2_1/c", "property": "effective masses", "method": {"name": "r²SCAN+rVV10 without spin–orbit coupling or phonons, as the bare bands' conductivity masses, averaged over each edge's carriers at 300 K", "program": "The DFT code and BoltzTraP2 26.3.1"}, "notes": ["A carrier's mass is the harmonic mean over directions.", "The distance to the next band is the least at one k-point, among the states within 0.1 eV of the edge.", "A density-of-states mass is that of one band with both spins which would hold as many carriers.", "The moments are held in their order, which a real crystal may have lost at 300 K. Another order, even of nearly the same energy, can halve or double a heavy mass.", "Values are capped at 50 mₑ. A heavier mass is only rough, and the interpolation's noise can make it far too light.", "In reality an actinide's 5f bands are much changed by spin–orbit coupling and by correlation, which are left out, so the figures for any edge that is made of them are only a rough guide.", "Coordinates of k are in the reciprocal axes of the conventional cell.", "The remaining notes are on the crystal's structure and ground state.", "A partly filled 5f shell has several states in r²SCAN, and a calculation can end in one that is up to 0.1 eV per atom above the lowest, with another gap and another ranking of the magnetic orders.", "The ground state's moments on neptunium are the spins alone, without the orbital moments that spin–orbit coupling brings. The real moments on neptunium, and their order, may be quite different, or they may vanish.", "r²SCAN puts the filled 5f levels of neptunium too high and the empty ones too low, so the real gap may be much wider than r²SCAN's, as it was by 1.5 to 2 eV in our tests of three dioxides.", "With spin–orbit coupling a gap in r²SCAN+rVV10 is usually too narrow, so it needn't be nearer the real one than the gap without.", "r²SCAN+rVV10 can choose the wrong magnetic order, or give one to a crystal that really has none."], "caution": "Some of these results are doubtful; see the notes after them.", "values": {"electron_mass_mₑ": "over 50", "electron_masses_by_direction_mₑ": {"along b": "over 50", "at 2° from c": "over 50", "at 2° from the normal to the bc plane": "over 50"}, "electron_density_of_states_mass_mₑ": 18, "effective_density_of_conduction_states_at_300_K_per_cm3": 1.9e+21, "conduction_bottom_at": "zone-boundary point k = (0.5, 0, 0)", "distance_to_the_next_conduction_band_of_its_spin_eV": 0.0, "distance_to_the_conduction_bottom_of_the_other_spin_eV": 0.78, "hole_mass_mₑ": "over 50", "hole_masses_by_direction_mₑ": {"along b": 34, "at 10° from a": "over 50", "at 10° from the normal to the ab plane": "over 50"}, "hole_density_of_states_mass_mₑ": 14, "effective_density_of_valence_states_at_300_K_per_cm3": 1.2e+21, "valence_top_at": "Γ", "distance_to_the_next_valence_band_of_its_spin_eV": 0.0, "distance_to_the_valence_top_of_the_other_spin_eV": 2.21}, "structure": {"cell": {"a": 7.565, "b": 8.465, "c": 13.219, "beta": 122.67}, "sites": [["K", "2a", 0, 0, 0], ["K", "4e", 0.2061, 0.0946, 0.7463], ["Np", "2d", 0.5, 0, 0.5], ["Br", "4e", 0.1247, 0.1734, 0.4361], ["Br", "4e", 0.2687, 0.705, 0.4254], ["Br", "4e", 0.4079, 0.0613, 0.261]], "relaxed_in": "r²SCAN+rVV10", "starting_structure": "a calculated one from the Alexandria database"}, "ground_state": {"method": "r²SCAN+rVV10", "program": "dft", "energy_above_hull_meV_per_atom": 39, "magnetic_order": "ferromagnetic", "kind_of_order_is_decided_in_this_method": false}, "notes_on_the_results": {"notes": ["Electrons, whose edge lies at the zone-boundary point k = (0.5, 0, 0): 220 mₑ along b, 250 at 2° from c and 1300 at 2° from the normal to the bc plane, with a harmonic mean of 320. Their density-of-states mass, that of one band with both spins which would hold as many carriers as all their valleys do, is 17.9 mₑ. At the edge's own wavevector, the next band of its spin lies 0.03 eV higher. Among the states within 0.1 eV of the edge, that vertical distance falls to zero. The other spin's edge lies about 0.78 eV higher.", "Holes, whose edge lies at Γ: 34.2 mₑ along b, 280 at 10° from a and 680 at 10° from the normal to the ab plane, with a harmonic mean of 87. Their density-of-states mass, that of one band with both spins which would hold as many carriers as all their valleys do, is 13.5 mₑ. Two bands of one spin meet at the edge, to within 5 meV. The other spin's edge lies about 2.21 eV lower.", "The gap of these bands, 1.92 eV, is well under HSE06's, 3.80, so their edges may be other states than the real ones, or have other shapes.", "A check of the slopes at some points suggests that the interpolation makes the electrons about 10% too light.", "The remaining notes are on the crystal's structure and ground state.", "The magnetic order is undecided, since the lowest states are too close to rank with confidence. The spins lie 7.6 Å or more apart and hardly couple, so they would be paramagnetic at all but the lowest temperatures."], "on_the_method": {"known_error": "We have no test on magnets or on bands as narrow as its electrons' and holes', whose masses depend strongly on the functional, and whose real carriers often hop as small polarons."}}, "run_times": {"this_property": ["r²SCAN+rVV10 single point with band energies, 4 runs (20 atoms, 64 k-points, spin-polarised): from 3.9 min (bands at 28 k-points) to 10 min (bands at 320 k-points) on 16 vCPUs (Intel Xeon), summing to 25 min.", "BoltzTraP2, band interpolation and Boltzmann transport (20 atoms, 14 bands, 33 irreducible k-points): 3 s on 4 vCPUs (Intel Xeon).", "Together these used 6.8 vCPU-hours."]}}